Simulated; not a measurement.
{"formula": "In2AlAs3", "space_group": "I-4m2", "property": "point defect", "of": {"defect": "Al on In's site"}, "method": {"name": "HSE06 supercell at one k-point, with the atoms held where r²SCAN+rVV10 left them after a search in PBEsol, and corrected for its size", "program": "VASP 6.6.1, with our DFT code for the band gap and the permittivities, and pydefect 0.10.1 for the correction"}, "notes": ["Charges from +2 to −2 were calculated, in a supercell of 54 atoms whose images lie 12.6 Å apart. There, at one mean-value k-point, away from Γ, VASP relaxed 18 defect structures with PBEsol, and then, with r²SCAN+rVV10, the best at each charge that the defect held. A relaxation stops, often at its first step in the second functional, once it is predicted to gain under 4 meV more in the first or 8 meV in the second, and that gain is counted. One that runs out of steps may have up to 50 meV left. The size correction (after Kumagai and Oba) uses a static permittivity of 12.9 to 13.2 by axis.", "VASP then ran HSE06 on one of the defect's structures and on the perfect cell, with the atoms held. Those are the states that were stable in r²SCAN or might become so, and the hybrid hasn't tested any other charge. The valence-band top is the perfect cell's highest level, moved by r²SCAN's step from its k-point to the true top, and the gap of 1.1 eV is HSE06's by our DFT code.", "An electron that might trap itself beside it wasn't sought. Only the nearest neighbours are listed, so longer bonds may be left out."], "caution": "The crystal's structure or ground state is in some doubt; see the notes after the results.", "structure": {"cell": {"a": 4.196, "c": 17.837}, "sites": [["In", "4e", 0, 0, 0.3374], ["Al", "2a", 0, 0, 0], ["As", "2c", 0, 0.5, 0.25], ["As", "4f", 0, 0.5, 0.5742]], "relaxed_in": "r²SCAN+rVV10", "starting_structure": "a calculated one, made by putting other elements into a structure from the Materials Project or the Crystallography Open Database and relaxing it with the learned potential PET-OMat"}, "values": {"host_band_gap_eV": 1.12, "stable_charges": [0], "transition_levels": []}, "ground_state": {"method": "r²SCAN+rVV10", "program": "our DFT code", "energy_above_hull_meV_per_atom": 13, "magnetic_order": "none"}, "notes_on_the_results": {"notes": ["The defect is neutral at every Fermi level, with no level found in the gap. No positive state was found to be stable in the gap. No negative state was found to be stable in the gap.", "Counting from the valence-band top, the study from r²SCAN+rVV10's energies, in the same gap, has no level in the gap.", "At a charge of 0, it has 4 As at 2.48 Å, where In had 4 As at 2.62 Å.", "The remaining notes are on the crystal's structure and ground state.", "At its size, the gap in r²SCAN+rVV10 is typically 20 to 40% too narrow, by our tests, and can be under half the real one."], "on_the_method": {"known_error": "This sort of defect wasn't checked systematically, but donors' levels deeper than 0.1 eV were 0.3 eV from measured ones on average, and anion vacancies' 0.5 eV."}}, "run_times": {"this_property": ["Our DFT code, r²SCAN single point, 2 runs (6 atoms): 9 s (243 k-points) and 10 s (64 k-points) on 4 vCPUs (AMD EPYC).", "Our DFT code, r²SCAN single point with band energies, 2 runs (6 atoms, 144 k-points): 7 s (bands at 3 k-points) and 16 s (bands at 87 k-points) on 4 vCPUs (AMD EPYC).", "Our DFT code, HSE06 single point (6 atoms, 147 k-points): 22 s on 16 vCPUs (AMD EPYC 9R45).", "Our DFT code, r²SCAN single point with band energies (6 atoms, 147 k-points, bands at 4 k-points): 6 s on 4 vCPUs (AMD EPYC 9R45).", "Our DFT code, r²SCAN DFPT Γ-point phonons, permittivity and Born charges with their ground state (6 atoms, 144 k-points, 576-point k-mesh for the density and further k-points of its own for the field's response): 3.1 min on 4 vCPUs (Intel Xeon 6975P-C).", "pydefect, finite-size charge corrections, 16 runs: 2 to 3 s each on 4 vCPUs (AMD EPYC), summing to 44 s.", "Its runs, timed or not, include those on the perfect crystal, and the semilocal search for the defect's structures."]}}